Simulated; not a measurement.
{"formula": "NaYZnSe3", "space_group": "P2_1/m", "property": "band gap", "method": {"name": "HSE06, without phonons or spin–orbit coupling, but for the values that name the coupling", "program": "dft", "known_error": "In our tests on 150 semiconductors to which it gave 1 to 4 eV, HSE06 missed the measured gap by 0.3 eV on average, and was up to about 1 eV too narrow in ionic ones."}, "notes": ["The change that spin–orbit coupling makes to the gap is from HSE06 made self-consistent with it.", "In our tests on 16 gaps under 4 eV, HSE06 with the coupling was 0.2 eV narrower than measured on average, and it can be 1 eV narrower in an ionic crystal."], "structure": {"cell": {"a": 8.27, "b": 4.046, "c": 9.454, "beta": 103.33}, "sites": [["Na", "2e", 0.1924, 0.25, 0.2069], ["Y", "2e", 0.6702, 0.25, 0.1483], ["Zn", "2e", 0.0836, 0.25, 0.5997], ["Se", "2e", 0.0867, 0.25, 0.8558], ["Se", "2e", 0.5648, 0.25, 0.8396], ["Se", "2e", 0.7779, 0.25, 0.4726]], "relaxed_in": "r²SCAN+rVV10", "starting_structure": "a calculated one from the Alexandria database"}, "values": {"band_gap_eV": 2.82, "gap_type": "direct", "valence_top_at": "Γ", "conduction_bottom_at": "Γ", "least_direct_gap_eV": 2.82, "band_gap_with_spin_orbit_eV": 2.71, "least_direct_gap_with_spin_orbit_eV": 2.71}, "ground_state": {"method": "r²SCAN+rVV10", "program": "dft", "energy_above_hull_meV_per_atom": 89, "band_gap_eV": 2.34, "magnetic_order": "none"}, "run_times": {"this_property": ["HSE06 single point with band energies, 2 runs (12 atoms, bands at 6 k-points): 8 s (12 k-points) and 12 s (30 k-points) on 16 vCPUs (AMD EPYC).", "r²SCAN+SOC single point with band energies (12 atoms, 24 k-points, with a search for the band edges over many further k-points): 18 s on 16 vCPUs (Intel Xeon).", "HSE06+SOC single point (12 atoms, 12 k-points): 32 s on 16 vCPUs (AMD EPYC).", "r²SCAN single point, 2 runs (12 atoms): 12 s (30 k-points) and 24 s (120 k-points) on 4 vCPUs (Intel Xeon).", "r²SCAN single point with band energies (12 atoms, 30 k-points, bands at 88 k-points): 11 s on 16 vCPUs (Intel Xeon).", "r²SCAN single point with band energies (12 atoms, 30 k-points, bands at 12 k-points): 13 s on 4 vCPUs (Intel Xeon).", "Together these used 25 vCPU-minutes."]}}